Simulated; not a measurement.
{"formula": "BiFeO3", "space_group": "R3c", "property": "a calculation that gave no result", "of": {"calculation": "a search for hops in a learned potential", "settings": {"ion": "Fe", "by": "interstitial"}}, "method": {"name": "a search for hops in a learned potential, for the crystal as relaxed in r²SCAN+U (U = 2.5 eV on Fe)", "program": "UPET 0.3.1, and the DFT code"}, "notes": ["The remaining notes are on the crystal's structure and ground state.", "In our tests on oxides, the gap in r²SCAN with a U missed measured ones by 0.5 eV on average, and was about as often too wide as too narrow.", "r²SCAN+U can choose the wrong magnetic order, or give one to a crystal that really has none."], "structure": {"cell": {"a": 5.586, "c": 13.906}, "sites": [["Bi", "6a", 0, 0, 0], ["Fe", "6a", 0, 0, 0.2207], ["O", "18b", 0.1094, 0.352, 0.2854]], "relaxed_in": "r²SCAN+U (U = 2.5 eV on Fe)", "starting_structure": "a measured one from the Crystallography Open Database"}, "ground_state": {"method": "r²SCAN+U", "program": "dft", "energy_above_hull_meV_per_atom": 4, "magnetic_order": "antiferromagnetic"}, "notes_on_the_results": {"notes": ["No barrier is given for interstitial Fe, since the search in the learned potential failed to reach the saddle of a hop that may decide the barrier. So DFT had no sound path to calculate. The search ran in the learned potential PET-OMat, in a supercell of 80 atoms that repeats every 11.2 Å, with the crystal's lattice held. The interstitial and its saddles were then relaxed again in a cell of 320 atoms (15.9 Å), whose energies are given. The potential has no notion of charge. The interstitial can rest in several forms. Form A is at (0.18, 0.35, 0.54), with 4 O at 1.92 to 2.11 Å and 2 Bi at 2.65 Å. Form B, which is 0.46 eV higher, is at (0.05, 0.04, 0.85), with 4 O at 1.98 to 2.24 Å, 1 more O at 2.34 Å and 1 Bi at 2.56 Å. Energies are counted from the interstitial's lowest form. The interstitial's lowest hops are one from form A to form A, of 2.83 Å along ⟨−1 1 1⟩, with its saddle at 0.88 eV; one from form A to form B, of 3.08 Å, at 0.91 eV; one from form A to form B, in which 2 atoms move together, by 3.08 and 2.63 Å, at 1.09 eV in the smaller cell; one from form A to form A, in which 2 atoms move together, by 2.79 and 2.63 Å, at 1.10 eV in the smaller cell; another from form A to form A, in which 2 atoms move together, by 2.79 and 2.63 Å, at 1.27 eV (1.00 in the smaller cell). A saddle that is given only for the smaller cell couldn't be followed into the larger. Of 27 candidate hops, 12 were followed to a saddle, and 1 of those proved to be several hops in a row. As the potential relaxes them, without DFT, the hops that it followed to a saddle cross the crystal along ⟨−1 1 1⟩ at 0.88 eV, which is at best an upper limit. That figure doesn't count as a value. Halfway along, and roughly relaxed by the potential in the smaller cell, one hop whose saddle wasn't reached lies at 0.48 eV. The search broke down there, so that is no result. Every barrier, place, length and energy here, but the perfect crystal's, comes from structures that the learned potential relaxed and DFT didn't. Fixed settings of the search for hops, unless a run says otherwise: BFGS relaxes the defect's forms to 0.015 eV/Å or for 150 steps, whichever comes first. A band starts with 5 to 9 images between its ends, and has springs of 1 eV/Å² and the improved tangent. FIRE moves it to 0.3 eV/Å or for 25 steps, and then, with its top image climbing and looser limits for the others, to 0.04 eV/Å or for 80 steps. A band that passes a resting place is split there. A top image that hasn't settled is then moved on its own, by BFGS. A hop is given up if its ends relax to other places, if over 0.12 eV/Å is left on its top image, or if an atom jumps over 2.2 Å between images. In a larger cell BFGS relaxes each form and saddle to 0.01 eV/Å or for 110 steps, with a saddle kept from moving along its band. Any band still running 120 minutes into the search is stopped, and so is any relaxation at 180 minutes. Within one search, any second potential only recalculates the energies, with no atom moved, and its figures aren't given here."]}, "run_times": {"this_calculation": ["The learned potential PET-OMat, relaxations and nudged elastic bands for an interstitial's hops (81 atoms, at least 12 paths, minima and saddles relaxed again with 321 atoms): 47 min on 16 vCPUs (AMD EPYC)."]}}